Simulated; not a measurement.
{"series": "On ScF₃(100) at its fivefold site, SiL₄ hands one L to one Sc atom, and leaves with one of the surface's halogen atoms", "what_changes": "the ligand L", "about": "These values are gathered from the members' own records, and the series may have further members that aren't given here. A pair of members is compared in the methods that have both. The methods disagree on it if two put it in opposite orders, each by more than any stated margin, and it's otherwise too close to tell if one is within that margin. Signs are counted likewise. A percentage is null where the mean size is within the margin. Agreement between methods doesn't show that they're right.", "quantities": [{"quantity": "the barrier from the lowest earlier minimum on the surface to the saddle, in eV", "methods_and_checks": ["A model of a step in thermal atomic layer etching. Materials and reagents are varied systematically, so this pair needn't be a known or workable etch. A star marks what is bound to the surface. Each gas is the one written molecule, though some would condense or form dimers, as those of Al and Ga do strongly. Plane-wave PAW DFT on slabs in the DFT code, with no zero-point terms. A learned potential proposed the structures, r²SCAN+rVV10 converged them, and any other method is a single point on those. This sort missed our check against the temperatures at which chlorosilanes begin to exchange Cl for F on fluoride powders, which tests only an order. Over 14 cases, the path's highest point over the free reagent in r²SCAN+rVV10 put 16 of 22 like pairs (73%) in the measured order, where the mark was 75% and chance gives 50%. No other reagent or sort of surface was tested. Si(CH₃)₄, which doesn't react, lay above SiCl₄ on 5 of the 5 fluorides that have both values, where the mark was 5 of 6. No single step's measured barrier was found. RPBE has no dispersion term, so can put a state that dispersion binds, as it does a large adsorbed molecule, far too high. The methods' agreement is therefore also counted without it. A search with twice the effort and another seed led DFT to a highest saddle or a product over 0.1 eV lower in 8 of 28 repeated cases (by up to 1.19 eV), and to another sort of outcome in 3. On bare oxides alone, it found a lower one in 4 of 7. "], "members": [{"member": "Br", "note": "F* + SiBr₄ → Br* + SiFBr₃. Si goes to a terminal F that isn't bonded to that Sc atom.", "r²SCAN+rVV10": 0.23, "HSE06-D3(BJ)": 0.29, "rev-vdW-DF2": 0.26, "RPBE": 0.6, "ωB97M-V": 0.2}, {"member": "CH₃", "note": "F* + Si(CH₃)₄ → CH₃* + SiF(CH₃)₃. Si goes to a terminal F that isn't bonded to that Sc atom. In r²SCAN+rVV10 this path's own products lie 0.6 eV above the saddle. Its own record lists a doubt.", "r²SCAN+rVV10": 1.82, "HSE06-D3(BJ)": 1.97, "rev-vdW-DF2": 1.89, "RPBE": 2.38, "ωB97M-V": 1.81}, {"member": "Cl", "note": "F* + SiCl₄ → Cl* + SiFCl₃. Si goes to a terminal F that isn't bonded to that Sc atom.", "r²SCAN+rVV10": 0.3, "HSE06-D3(BJ)": 0.36, "rev-vdW-DF2": 0.35, "RPBE": 0.73, "ωB97M-V": 0.26}], "agreement": {"margin": 0.03, "all methods but RPBE": {"on_each_member's_sign": {"agree": 3, "disagree": 0}, "on_each_pair's_order": {"agree": 3, "disagree": 0}}, "all methods": {"on_each_member's_sign": {"agree": 3, "disagree": 0}, "on_each_pair's_order": {"agree": 3, "disagree": 0}}, "HSE06-D3(BJ) against r²SCAN+rVV10": {"on_each_member's_sign": {"agree": 3, "disagree": 0}, "on_each_pair's_order": {"agree": 3, "disagree": 0}, "mean_difference": 0.09, "mean_absolute_difference_as_percent_of_the_mean_size": 11.5, "mean_absolute_difference_in_changes_between_members_as_percent_of_their_mean_size": 5.7}, "rev-vdW-DF2 against r²SCAN+rVV10": {"on_each_member's_sign": {"agree": 3, "disagree": 0}, "on_each_pair's_order": {"agree": 3, "disagree": 0}, "mean_difference": 0.05, "mean_absolute_difference_as_percent_of_the_mean_size": 6.4, "mean_absolute_difference_in_changes_between_members_as_percent_of_their_mean_size": 2.5}, "ωB97M-V against r²SCAN+rVV10": {"on_each_member's_sign": {"agree": 3, "disagree": 0}, "on_each_pair's_order": {"agree": 3, "disagree": 0}, "mean_difference": -0.0267, "mean_absolute_difference_as_percent_of_the_mean_size": 3.4, "mean_absolute_difference_in_changes_between_members_as_percent_of_their_mean_size": 1.9}, "RPBE against r²SCAN+rVV10": {"on_each_member's_sign": {"agree": 3, "disagree": 0}, "on_each_pair's_order": {"agree": 3, "disagree": 0}, "mean_difference": 0.453, "mean_absolute_difference_as_percent_of_the_mean_size": 57.9, "mean_absolute_difference_in_changes_between_members_as_percent_of_their_mean_size": 11.9}}}, {"quantity": "the largest rise on the whole way from the reactants to the products, any desorption included, in eV", "methods_and_checks": ["A model of a step in thermal atomic layer etching. Materials and reagents are varied systematically, so this pair needn't be a known or workable etch. A star marks what is bound to the surface. Each gas is the one written molecule, though some would condense or form dimers, as those of Al and Ga do strongly. Plane-wave PAW DFT on slabs in the DFT code, with no zero-point terms. A learned potential proposed the structures, r²SCAN+rVV10 converged them, and any other method is a single point on those. This sort missed our check against the temperatures at which chlorosilanes begin to exchange Cl for F on fluoride powders, which tests only an order. Over 14 cases, the path's highest point over the free reagent in r²SCAN+rVV10 put 16 of 22 like pairs (73%) in the measured order, where the mark was 75% and chance gives 50%. No other reagent or sort of surface was tested. Si(CH₃)₄, which doesn't react, lay above SiCl₄ on 5 of the 5 fluorides that have both values, where the mark was 5 of 6. No single step's measured barrier was found. RPBE has no dispersion term, so can put a state that dispersion binds, as it does a large adsorbed molecule, far too high. The methods' agreement is therefore also counted without it. A search with twice the effort and another seed led DFT to a highest saddle or a product over 0.1 eV lower in 8 of 28 repeated cases (by up to 1.19 eV), and to another sort of outcome in 3. On bare oxides alone, it found a lower one in 4 of 7. "], "members": [{"member": "Br", "note": "F* + SiBr₄ → Br* + SiFBr₃. Si goes to a terminal F that isn't bonded to that Sc atom. In r²SCAN+rVV10 it is the leaving molecule's desorption (with any later settling of the surface), after the exchange, from the most strongly bound state that a separate search found, into which no path was calculated. Along the path alone it's 0.41 eV.", "r²SCAN+rVV10": 0.82, "HSE06-D3(BJ)": 0.85, "rev-vdW-DF2": 0.62, "RPBE": 0.89, "ωB97M-V": 0.82}, {"member": "CH₃", "note": "F* + Si(CH₃)₄ → CH₃* + SiF(CH₃)₃. Si goes to a terminal F that isn't bonded to that Sc atom. In r²SCAN+rVV10 this path's own products lie 0.6 eV above the saddle. Its path ends far above the lowest product."}, {"member": "Cl", "note": "F* + SiCl₄ → Cl* + SiFCl₃. Si goes to a terminal F that isn't bonded to that Sc atom. In r²SCAN+rVV10 it is the leaving molecule's desorption (with any later settling of the surface), after the exchange, from the most strongly bound state that a separate search found, into which no path was calculated. Along the path alone it's 0.37 eV.", "r²SCAN+rVV10": 0.84, "HSE06-D3(BJ)": 0.85, "rev-vdW-DF2": 0.69, "RPBE": 0.96, "ωB97M-V": 0.85}], "agreement": {"margin": 0.03, "all methods but RPBE": {"on_each_member's_sign": {"agree": 2, "disagree": 0}, "on_each_pair's_order": {"agree": 0, "disagree": 0, "too_close_to_tell": 1}}, "all methods": {"on_each_member's_sign": {"agree": 2, "disagree": 0}, "on_each_pair's_order": {"agree": 0, "disagree": 0, "too_close_to_tell": 1}}, "HSE06-D3(BJ) against r²SCAN+rVV10": {"on_each_member's_sign": {"agree": 2, "disagree": 0}, "on_each_pair's_order": {"agree": 0, "disagree": 0, "too_close_to_tell": 1}, "mean_difference": 0.02, "mean_absolute_difference_as_percent_of_the_mean_size": 2.4, "mean_absolute_difference_in_changes_between_members_as_percent_of_their_mean_size": null}, "rev-vdW-DF2 against r²SCAN+rVV10": {"on_each_member's_sign": {"agree": 2, "disagree": 0}, "on_each_pair's_order": {"agree": 0, "disagree": 0, "too_close_to_tell": 1}, "mean_difference": -0.175, "mean_absolute_difference_as_percent_of_the_mean_size": 21.1, "mean_absolute_difference_in_changes_between_members_as_percent_of_their_mean_size": null}, "ωB97M-V against r²SCAN+rVV10": {"on_each_member's_sign": {"agree": 2, "disagree": 0}, "on_each_pair's_order": {"agree": 0, "disagree": 0, "too_close_to_tell": 1}, "mean_difference": 0.005, "mean_absolute_difference_as_percent_of_the_mean_size": 0.6, "mean_absolute_difference_in_changes_between_members_as_percent_of_their_mean_size": null}, "RPBE against r²SCAN+rVV10": {"on_each_member's_sign": {"agree": 2, "disagree": 0}, "on_each_pair's_order": {"agree": 0, "disagree": 0, "too_close_to_tell": 1}, "mean_difference": 0.095, "mean_absolute_difference_as_percent_of_the_mean_size": 11.4, "mean_absolute_difference_in_changes_between_members_as_percent_of_their_mean_size": null}}}, {"quantity": "the saddle's energy from the gas, in eV", "methods_and_checks": ["A model of a step in thermal atomic layer etching. Materials and reagents are varied systematically, so this pair needn't be a known or workable etch. A star marks what is bound to the surface. Each gas is the one written molecule, though some would condense or form dimers, as those of Al and Ga do strongly. Plane-wave PAW DFT on slabs in the DFT code, with no zero-point terms. A learned potential proposed the structures, r²SCAN+rVV10 converged them, and any other method is a single point on those. This sort missed our check against the temperatures at which chlorosilanes begin to exchange Cl for F on fluoride powders, which tests only an order. Over 14 cases, the path's highest point over the free reagent in r²SCAN+rVV10 put 16 of 22 like pairs (73%) in the measured order, where the mark was 75% and chance gives 50%. No other reagent or sort of surface was tested. Si(CH₃)₄, which doesn't react, lay above SiCl₄ on 5 of the 5 fluorides that have both values, where the mark was 5 of 6. No single step's measured barrier was found. RPBE has no dispersion term, so can put a state that dispersion binds, as it does a large adsorbed molecule, far too high. The methods' agreement is therefore also counted without it. A search with twice the effort and another seed led DFT to a highest saddle or a product over 0.1 eV lower in 8 of 28 repeated cases (by up to 1.19 eV), and to another sort of outcome in 3. On bare oxides alone, it found a lower one in 4 of 7. "], "members": [{"member": "Br", "note": "F* + SiBr₄ → Br* + SiFBr₃. Si goes to a terminal F that isn't bonded to that Sc atom.", "r²SCAN+rVV10": -0.49, "HSE06-D3(BJ)": -0.5, "rev-vdW-DF2": -0.29, "RPBE": 0.89, "ωB97M-V": -0.52}, {"member": "CH₃", "note": "F* + Si(CH₃)₄ → CH₃* + SiF(CH₃)₃. Si goes to a terminal F that isn't bonded to that Sc atom. In r²SCAN+rVV10 this path's own products lie 0.6 eV above the saddle. Its own record lists a doubt.", "r²SCAN+rVV10": 0.97, "HSE06-D3(BJ)": 1.09, "rev-vdW-DF2": 1.2, "RPBE": 2.3, "ωB97M-V": 0.98}, {"member": "Cl", "note": "F* + SiCl₄ → Cl* + SiFCl₃. Si goes to a terminal F that isn't bonded to that Sc atom.", "r²SCAN+rVV10": -0.37, "HSE06-D3(BJ)": -0.32, "rev-vdW-DF2": -0.17, "RPBE": 0.96, "ωB97M-V": -0.4}], "agreement": {"margin": 0.03, "all methods but RPBE": {"on_each_member's_sign": {"agree": 3, "disagree": 0}, "on_each_pair's_order": {"agree": 3, "disagree": 0}}, "all methods": {"on_each_member's_sign": {"agree": 1, "disagree": 2}, "on_each_pair's_order": {"agree": 3, "disagree": 0}}, "HSE06-D3(BJ) against r²SCAN+rVV10": {"on_each_member's_sign": {"agree": 3, "disagree": 0}, "on_each_pair's_order": {"agree": 3, "disagree": 0}, "mean_difference": 0.0533, "mean_absolute_difference_as_percent_of_the_mean_size": 9.8, "mean_absolute_difference_in_changes_between_members_as_percent_of_their_mean_size": 8.9}, "rev-vdW-DF2 against r²SCAN+rVV10": {"on_each_member's_sign": {"agree": 3, "disagree": 0}, "on_each_pair's_order": {"agree": 3, "disagree": 0}, "mean_difference": 0.21, "mean_absolute_difference_as_percent_of_the_mean_size": 34.4, "mean_absolute_difference_in_changes_between_members_as_percent_of_their_mean_size": 2.1}, "ωB97M-V against r²SCAN+rVV10": {"on_each_member's_sign": {"agree": 3, "disagree": 0}, "on_each_pair's_order": {"agree": 3, "disagree": 0}, "mean_difference": -0.0167, "mean_absolute_difference_as_percent_of_the_mean_size": 3.8, "mean_absolute_difference_in_changes_between_members_as_percent_of_their_mean_size": 2.7}, "RPBE against r²SCAN+rVV10": {"on_each_member's_sign": {"agree": 1, "disagree": 2}, "on_each_pair's_order": {"agree": 3, "disagree": 0}, "mean_difference": 1.35, "mean_absolute_difference_as_percent_of_the_mean_size": 220.8, "mean_absolute_difference_in_changes_between_members_as_percent_of_their_mean_size": 3.4}}}, {"quantity": "the adsorption energy, in eV", "methods_and_checks": ["A model of a step in thermal atomic layer etching. Materials and reagents are varied systematically, so this pair needn't be a known or workable etch. A star marks what is bound to the surface. Each gas is the one written molecule, though some would condense or form dimers, as those of Al and Ga do strongly. Plane-wave PAW DFT on slabs in the DFT code, with no zero-point terms. A learned potential proposed the structures, r²SCAN+rVV10 converged them, and any other method is a single point on those. This sort missed our check against the temperatures at which chlorosilanes begin to exchange Cl for F on fluoride powders, which tests only an order. Over 14 cases, the path's highest point over the free reagent in r²SCAN+rVV10 put 16 of 22 like pairs (73%) in the measured order, where the mark was 75% and chance gives 50%. No other reagent or sort of surface was tested. Si(CH₃)₄, which doesn't react, lay above SiCl₄ on 5 of the 5 fluorides that have both values, where the mark was 5 of 6. No single step's measured barrier was found. RPBE has no dispersion term, so can put a state that dispersion binds, as it does a large adsorbed molecule, far too high. The methods' agreement is therefore also counted without it. A search with twice the effort and another seed led DFT to a highest saddle or a product over 0.1 eV lower in 8 of 28 repeated cases (by up to 1.19 eV), and to another sort of outcome in 3. On bare oxides alone, it found a lower one in 4 of 7. "], "members": [{"member": "Br", "note": "F* + SiBr₄ → Br* + SiFBr₃. The gas is bound as an adduct, by its Si to the surface's F.", "r²SCAN+rVV10": -0.75, "HSE06-D3(BJ)": -0.69, "rev-vdW-DF2": -0.41, "RPBE": 0.85, "ωB97M-V": -0.76}, {"member": "CH₃", "note": "F* + Si(CH₃)₄ → CH₃* + SiF(CH₃)₃. Its own record lists a doubt.", "r²SCAN+rVV10": -0.85, "HSE06-D3(BJ)": -0.87, "rev-vdW-DF2": -0.69, "RPBE": -0.08, "ωB97M-V": -0.84}, {"member": "Cl", "note": "F* + SiCl₄ → Cl* + SiFCl₃.", "r²SCAN+rVV10": -0.67, "HSE06-D3(BJ)": -0.68, "rev-vdW-DF2": -0.51, "RPBE": 0.23, "ωB97M-V": -0.67}], "agreement": {"margin": 0.03, "all methods but RPBE": {"on_each_member's_sign": {"agree": 3, "disagree": 0}, "on_each_pair's_order": {"agree": 2, "disagree": 1}}, "all methods": {"on_each_member's_sign": {"agree": 1, "disagree": 2}, "on_each_pair's_order": {"agree": 2, "disagree": 1}}, "HSE06-D3(BJ) against r²SCAN+rVV10": {"on_each_member's_sign": {"agree": 3, "disagree": 0}, "on_each_pair's_order": {"agree": 2, "disagree": 0, "too_close_to_tell": 1}, "mean_difference": 0.01, "mean_absolute_difference_as_percent_of_the_mean_size": 4.0, "mean_absolute_difference_in_changes_between_members_as_percent_of_their_mean_size": 44.4}, "rev-vdW-DF2 against r²SCAN+rVV10": {"on_each_member's_sign": {"agree": 3, "disagree": 0}, "on_each_pair's_order": {"agree": 2, "disagree": 1}, "mean_difference": 0.22, "mean_absolute_difference_as_percent_of_the_mean_size": 29.1, "mean_absolute_difference_in_changes_between_members_as_percent_of_their_mean_size": 100.0}, "ωB97M-V against r²SCAN+rVV10": {"on_each_member's_sign": {"agree": 3, "disagree": 0}, "on_each_pair's_order": {"agree": 3, "disagree": 0}, "mean_difference": 0.0, "mean_absolute_difference_as_percent_of_the_mean_size": 0.9, "mean_absolute_difference_in_changes_between_members_as_percent_of_their_mean_size": 11.1}, "RPBE against r²SCAN+rVV10": {"on_each_member's_sign": {"agree": 1, "disagree": 2}, "on_each_pair's_order": {"agree": 2, "disagree": 1}, "mean_difference": 1.09, "mean_absolute_difference_as_percent_of_the_mean_size": 144.1, "mean_absolute_difference_in_changes_between_members_as_percent_of_their_mean_size": 461.1}}}, {"quantity": "the reaction energy, in eV", "methods_and_checks": ["A model of a step in thermal atomic layer etching. Materials and reagents are varied systematically, so this pair needn't be a known or workable etch. A star marks what is bound to the surface. Each gas is the one written molecule, though some would condense or form dimers, as those of Al and Ga do strongly. Plane-wave PAW DFT on slabs in the DFT code, with no zero-point terms. A learned potential proposed the structures, r²SCAN+rVV10 converged them, and any other method is a single point on those. This sort missed our check against the temperatures at which chlorosilanes begin to exchange Cl for F on fluoride powders, which tests only an order. Over 14 cases, the path's highest point over the free reagent in r²SCAN+rVV10 put 16 of 22 like pairs (73%) in the measured order, where the mark was 75% and chance gives 50%. No other reagent or sort of surface was tested. Si(CH₃)₄, which doesn't react, lay above SiCl₄ on 5 of the 5 fluorides that have both values, where the mark was 5 of 6. No single step's measured barrier was found. RPBE has no dispersion term, so can put a state that dispersion binds, as it does a large adsorbed molecule, far too high. The methods' agreement is therefore also counted without it. A search with twice the effort and another seed led DFT to a highest saddle or a product over 0.1 eV lower in 8 of 28 repeated cases (by up to 1.19 eV), and to another sort of outcome in 3. On bare oxides alone, it found a lower one in 4 of 7. "], "members": [{"member": "Br", "note": "F* + SiBr₄ → Br* + SiFBr₃.", "r²SCAN+rVV10": -0.58, "HSE06-D3(BJ)": -0.48, "rev-vdW-DF2": -0.4, "RPBE": -0.17, "ωB97M-V": -0.62}, {"member": "CH₃", "note": "F* + Si(CH₃)₄ → CH₃* + SiF(CH₃)₃. The surface after is in the lowest form that was found with the ligand on that atom, and not the path's own. r²SCAN+rVV10 chose that product, and in RPBE the path's own is lower. Its own record lists a doubt.", "r²SCAN+rVV10": 1.1, "rev-vdW-DF2": 1.34, "RPBE": 1.92, "HSE06-D3(BJ)": 1.41, "ωB97M-V": 1.1}, {"member": "Cl", "note": "F* + SiCl₄ → Cl* + SiFCl₃.", "r²SCAN+rVV10": -0.5, "HSE06-D3(BJ)": -0.39, "rev-vdW-DF2": -0.35, "RPBE": -0.14, "ωB97M-V": -0.54}], "agreement": {"margin": 0.03, "all methods but RPBE": {"on_each_member's_sign": {"agree": 3, "disagree": 0}, "on_each_pair's_order": {"agree": 3, "disagree": 0}}, "all methods": {"on_each_member's_sign": {"agree": 3, "disagree": 0}, "on_each_pair's_order": {"agree": 2, "disagree": 0, "too_close_to_tell": 1}}, "HSE06-D3(BJ) against r²SCAN+rVV10": {"on_each_member's_sign": {"agree": 3, "disagree": 0}, "on_each_pair's_order": {"agree": 3, "disagree": 0}, "mean_difference": 0.173, "mean_absolute_difference_as_percent_of_the_mean_size": 23.9, "mean_absolute_difference_in_changes_between_members_as_percent_of_their_mean_size": 12.5}, "rev-vdW-DF2 against r²SCAN+rVV10": {"on_each_member's_sign": {"agree": 3, "disagree": 0}, "on_each_pair's_order": {"agree": 3, "disagree": 0}, "mean_difference": 0.19, "mean_absolute_difference_as_percent_of_the_mean_size": 26.1, "mean_absolute_difference_in_changes_between_members_as_percent_of_their_mean_size": 5.4}, "ωB97M-V against r²SCAN+rVV10": {"on_each_member's_sign": {"agree": 3, "disagree": 0}, "on_each_pair's_order": {"agree": 3, "disagree": 0}, "mean_difference": -0.0267, "mean_absolute_difference_as_percent_of_the_mean_size": 3.7, "mean_absolute_difference_in_changes_between_members_as_percent_of_their_mean_size": 2.4}, "RPBE against r²SCAN+rVV10": {"on_each_member's_sign": {"agree": 3, "disagree": 0}, "on_each_pair's_order": {"agree": 2, "disagree": 0, "too_close_to_tell": 1}, "mean_difference": 0.53, "mean_absolute_difference_as_percent_of_the_mean_size": 72.9, "mean_absolute_difference_in_changes_between_members_as_percent_of_their_mean_size": 27.4}}}]}